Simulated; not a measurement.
{"formula": "Hf2ZrAl2", "space_group": "P4/mbm", "property": "Bader charges", "method": {"name": "r²SCAN, with Bader's analysis of the density", "program": "our DFT code", "known_error": "In our tests on over 100 crystals, our DFT code's and VASP's mean charges of an element differed by 0.01 e in the median, and by about 0.3 e at most, in perchlorates, where our DFT code's match a calculation with all the electrons."}, "notes": ["A Bader charge is not an oxidation state: in a salt it's usually smaller, and in an alloy it also counts how the atoms share the space.", "Our own script averages the atoms' charges, and gives any maximum of the density on a bond between two like atoms of a non-metal or metalloid to those atoms.", "Electrons between the atoms, as in an electride, count as an atom's unless the density has a maximum there.", "The values leave out spin–orbit coupling."], "values": {"mean_charges_e": {"Hf": 0.76, "Zr": 0.83, "Al": -1.18}, "mean_basin_volumes_Å3": {"Hf": 18.8, "Zr": 19.4, "Al": 21.3}}, "structure": {"cell": {"a": 7.652, "c": 3.397}, "sites": [["Hf", "4g", 0.1773, 0.6773, 0], ["Zr", "2b", 0, 0, 0.5], ["Al", "4h", 0.3801, 0.8801, 0.5]], "relaxed_in": "r²SCAN", "starting_structure": "a calculated one from the Alexandria database"}, "ground_state": {"method": "r²SCAN", "program": "our DFT code", "energy_above_hull_meV_per_atom": 67, "magnetic_order": "none"}, "run_times": {"this_property": ["Our DFT code, r²SCAN single point with Bader charges (10 atoms, 450 k-points): 42 s on 4 vCPUs (AMD EPYC)."]}}